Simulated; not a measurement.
{"formula": "Sr3MgCu3", "space_group": "Cmcm", "property": "plasma frequency and Fermi velocity", "method": {"name": "r²SCAN", "program": "The DFT code and BoltzTraP2 26.3.1", "known_error": "In our tests on 28 metals, its plasma frequencies missed the measured ones by 13% in the median and were mostly too high, most of all in the magnets Fe and FeSn, at 1.7 and 2.6 times the measured."}, "notes": ["BoltzTraP2 interpolated the bands from 4960 irreducible k-points. The sums over the Fermi surface are at 300 K, without spin–orbit coupling. The plasma frequency is Drude's, unscreened. All electrons are taken to have one mean free path λ, which isn't calculated. Correlations that make electrons heavier are left out."], "values": {"plasma_frequency_eV": 2.81, "rms_fermi_velocity_1e5_m_per_s": 4.25, "resistivity_times_mean_free_path_1e-16_ohm_m2": 28.4, "lowest_plasma_frequency_eV": 2.38, "highest_plasma_frequency_eV": 3.09, "resistivity_times_mean_free_path_along_best_axis_1e-16_ohm_m2": 24.5, "resistivity_times_mean_free_path_along_worst_axis_1e-16_ohm_m2": 37.5}, "structure": {"cell": {"a": 4.417, "b": 11.558, "c": 14.812}, "sites": [["Sr", "4c", 0, 0.006, 0.25], ["Sr", "8f", 0, 0.2883, 0.1056], ["Mg", "4a", 0, 0, 0], ["Cu", "4c", 0, 0.6909, 0.25], ["Cu", "8f", 0, 0.4172, 0.6003]], "relaxed_in": "r²SCAN", "starting_structure": "a calculated one from the Alexandria database"}, "ground_state": {"method": "r²SCAN", "program": "dft", "energy_above_hull_meV_per_atom": 66, "magnetic_order": "none"}, "notes_on_the_results": {"notes": ["The plasma frequency is 3.09 eV along a, 2.90 along c and 2.38 along b, with a root mean square of 2.81. On their own k-mesh, these sums have 0.45 states per eV and atom at the Fermi level.", "The resistivity times λ is 24.5 × 10⁻¹⁶ Ω m² along a, 26.3 along c and 37.5 along b, with a harmonic mean of 28.4."]}, "run_times": {"this_property": ["r²SCAN single point with band energies, 18 runs (14 atoms, 180 k-points): from 14 s (bands at 50 k-points) to 59 s (bands at 320 k-points) on 16 vCPUs (AMD EPYC), summing to 14 min.", "BoltzTraP2, band interpolation and Boltzmann transport, 5 runs (14 atoms, 9 bands): from 4 s (50 irreducible k-points) to 22 s (1,877 irreducible k-points) on 4 vCPUs (AMD EPYC), summing to 40 s.", "BoltzTraP2, band interpolation and Boltzmann transport (14 atoms, 9 bands, 4,960 irreducible k-points): 82 s on 32 vCPUs (AMD EPYC).", "Together these used 4.5 vCPU-hours."]}}